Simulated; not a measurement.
{"formula": "Ag2GeS3", "space_group": "Cmc2_1", "property": "point defect", "of": {"defect": "Ge on S's site", "site": ["S", "4a", 0, 0.3592, 0.8348]}, "method": {"name": "HSE06 supercell at one k-point, with the atoms held where r²SCAN left them after a search in PBEsol, and corrected for its size", "program": "VASP 6.6.1, with our DFT code for the band gap and the permittivities, and pydefect 0.10.1 for the correction", "known_error": "This sort of defect wasn't checked systematically, but donors' levels deeper than 0.1 eV were 0.3 eV from measured ones on average, and anion vacancies' 0.5 eV."}, "notes": ["Only the nearest neighbours are listed, so longer bonds may be left out.", "The remaining notes are on the crystal's structure and ground state.", "r²SCAN puts Cu's and Ag's filled d levels too high, so such a compound's gap is typically 0.6 to 1.1 eV too narrow, and can close."], "caution": "Some of these results are doubtful; see the notes after them.", "values": {"host_band_gap_eV": 1.64, "stable_charges": [0, -1], "further_charges_may_be_stable": true, "transition_levels": [{"charges": "0/-1", "above_valence_band_eV": 1.09, "below_conduction_band_eV": 0.54}]}, "structure": {"cell": {"a": 11.814, "b": 7.04, "c": 6.451}, "sites": [["Ag", "8b", 0.1549, 0.1475, 0], ["Ge", "4a", 0, 0.3407, 0.4713], ["S", "4a", 0, 0.3592, 0.8348], ["S", "8b", 0.1565, 0.1956, 0.3889]], "relaxed_in": "r²SCAN", "starting_structure": "a calculated one from the Materials Project"}, "ground_state": {"method": "r²SCAN", "program": "our DFT code", "energy_above_hull_meV_per_atom": 5, "magnetic_order": "none"}, "notes_on_the_results": {"notes": ["Charges from +2 to −2 were calculated, in a supercell of 48 atoms whose images lie 9.5 Å apart. There, at one mean-value k-point, away from Γ, VASP relaxed 14 defect structures with PBEsol, and then, with r²SCAN, the best at each charge that the defect held. A relaxation stops, often at its first step in the second functional, once it is predicted to gain under 4 meV more in the first or 8 meV in the second, and that gain is counted. One that runs out of steps may have up to 50 meV left. The size correction (after Kumagai and Oba) uses a static permittivity of 9.7 to 11.6 by axis. Of two sites it is on the one that is lowest at a charge of −2, by 1.09 eV in PBEsol. Its other charges were started only there, and on another site its levels may differ.", "VASP then ran HSE06 on five of the defect's structures and on the perfect cell, with the atoms held. Those are the states that were stable in r²SCAN or might become so, and the hybrid hasn't tested any other charge. The valence-band top is the perfect cell's highest level, moved by r²SCAN's step from its k-point to the true top, and the gap of 1.6 eV is HSE06's by our DFT code.", "A carrier is widely spread in the hybrid. In so small a cell its exchange with itself and the size correction then make its level too deep, so that isn't settled.", "A charge of +1 isn't counted, since its last carriers are probably the band's own, which only so small a cell holds near the defect.", "As the Fermi level rises through the gap, the defect's charge seems to go from +1 to 0, then −1. (+1/0) isn't settled, and came out 0.10 eV above the valence-band top and 1.53 eV below the conduction-band bottom. (0/−1) lies 1.09 eV above the valence-band top and 0.54 eV below the conduction-band bottom.", "Counting from the valence-band top, the study from r²SCAN's energies, in the same gap, has (0/−1) at 1.19 eV.", "At a charge of −1, with one unpaired electron and 45% of the atoms' spin on one Ge, it has 2 Ge at 2.43 Å and 2 Ag at 2.54 Å, where S had 2 Ge at 2.29 to 2.35 Å and 2 Ag at 2.59 Å, and lies 0.4 Å off the site. At a charge of 0, it has 2 Ge at 2.49 Å and 2 Ag at 2.59 Å, where S had 2 Ge at 2.29 to 2.35 Å and 2 Ag at 2.59 Å, and lies 0.5 Å off the site. At a charge of +1, with one unpaired electron, it has 2 Ge at 2.50 to 2.55 Å and 2 Ag at 2.59 Å, where S had 2 Ge at 2.29 to 2.35 Å and 2 Ag at 2.59 Å, and lies 0.5 Å off the site.", "At a charge of +1 a carrier has a wide orbital, which in so small a cell gains up to 0.12 eV too much by exchange with itself, so it may be bound that much less.", "The remaining notes are on the crystal's structure and ground state.", "The crystal lies 5 meV per atom above another structure of this formula, one from our own calculations in space group Cc."]}, "run_times": {"this_property": ["Our DFT code, r²SCAN single point (12 atoms, 36 k-points): 9 s on 4 vCPUs (AMD EPYC).", "Our DFT code, HSE06 single point with band energies (12 atoms, 64 k-points, bands at 1 k-point): 72 s on 16 vCPUs (AMD EPYC).", "Our DFT code, r²SCAN single point with band energies (12 atoms, 105 k-points, bands at 4 k-points): 18 s on 4 vCPUs (AMD EPYC).", "Our DFT code, r²SCAN DFPT Γ-point phonons, permittivity and Born charges with their ground state (12 atoms, 96 k-points, further k-points of its own for the field's response): 1.7 min on 16 vCPUs (AMD EPYC).", "pydefect, finite-size charge corrections, 18 runs: 2 s each on 4 vCPUs, summing to 36 s.", "Its runs, timed or not, include those on the perfect crystal, and the semilocal search for the defect's structures."]}}